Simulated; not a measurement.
{"formula": "Sr3Pt4Sn4", "space_group": "I-43m", "property": "electric field gradients and quadrupole couplings", "method": {"name": "r²SCAN", "program": "dft", "known_error": "These runs use's own PAW data, which differ from the ground state's."}, "notes": ["The gradients are for atoms at rest. Vzz is the tensor's principal value of largest size. A coupling is the size of eQVzz/h, for the isotope's tabulated quadrupole moment Q (Stone, IAEA, INDC(NDS)-0833, 2021).", "Spin–orbit coupling is left out, which can move the gradients at and beside Pt and Sn. In our tests it moved some heavy elements' by next to nothing, and Bi's in Bi₂Se₃ by over half.", "We haven't compared a gradient at Pt with measurement, so the known error doesn't cover it."], "caution": "Some of these results are doubtful; see the notes after them.", "structure": {"cell": {"a": 8.311}, "sites": [["Sr", "6b", 0, 0.5, 0.5], ["Pt", "8c", 0.1746, 0.1746, 0.1746], ["Sn", "8c", 0.3529, 0.3529, 0.3529]], "relaxed_in": "r²SCAN", "starting_structure": "a calculated one from the Open Quantum Materials Database"}, "values": {"sites": {"Sr": {"Vzz_1e21_V_per_m2": -7.35, "asymmetry": 0.0, "isotope": "87Sr", "quadrupole_coupling_size_MHz": 54.2, "highest_NQR_line_MHz": 9.03}, "Pt": {"Vzz_1e21_V_per_m2": -7.12, "asymmetry": 0.0, "Vzz_axis": "along ⟨111⟩ (towards a neighbouring Sn)"}, "Sn": {"Vzz_1e21_V_per_m2": -1.99, "asymmetry": 0.0}}}, "ground_state": {"method": "r²SCAN", "program": "dft", "energy_above_hull_meV_per_atom": 87, "magnetic_order": "none"}, "notes_on_the_results": {"notes": ["Among the atoms of Pt, Vzz lies along 4 different directions.", "By Löwdin's projections in the DFT code, Pt's d orbitals hold 9.12 electrons, and dxy + dx²−y² − (dxz + dyz)/2 − dz² is +0.11, with z along the axis of Vzz. These counts move charge from anions to cations, so they compare only between sites with like neighbours, and to about 0.03 electron. A positive imbalance makes Vzz more positive, but uneven p orbitals, which aren't counted, often outweigh it.", "The gradient at Pt is what is left of large parts that cancel.", "At Sr and Sn, a coarser mesh of k-points may change the gradient by up to a quarter, or by 0.04 × 10²¹ V/m² where it is small."]}, "run_times": {"this_property": ["r²SCAN single point with electric field gradients (11 atoms, 9×9×9 k-mesh): 63 s on 4 vCPUs (Intel Xeon).", "r²SCAN single point with electric field gradients on a coarser k-mesh as a check (11 atoms, 7×7×7 k-mesh): 39 s on 4 vCPUs (Intel Xeon).", "r²SCAN single point (11 atoms, 7×7×7 k-mesh): 42 s on 4 vCPUs (Intel Xeon).", "Together these used 9.6 vCPU-minutes."]}}